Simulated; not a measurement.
{"what": "the O 1s and In 3d XPS lines at a defect", "defect": "a vacancy of O", "passivant": "2 H", "place": "6.5 Å into the amorphous In₂O₃ from interface 1, amorphous In₂O₃ under amorphous HfO₂", "stack": "amorphous HfO₂ on amorphous In₂O₃", "series": ["XPS lines: 2 H at the O vacancy of amorphous In₂O₃ in a stack of amorphous HfO₂ on amorphous In₂O₃, by its depth at interface 1, amorphous In₂O₃ under amorphous HfO₂"], "model": "The clean cell has 250 atoms and is 11.0 × 11.0 Å in the plane. It repeats 14 Å of amorphous In₂O₃ and 12 Å of amorphous HfO₂, with no vacuum. The periodic stack has 14 Å of amorphous In₂O₃ and 12 Å of amorphous HfO₂, with two abrupt interfaces and no hydrogen. Both glasses were melted and quenched together, with walls to keep their cations from mixing, on the learned potential NEP89, and then annealed on the learned potential PET-MAD, while a restraint kept the layers from polarising along the normal. This one was chosen from 8 that r²SCAN relaxed, by their energies, gaps, built-in fields and odd coordinations. r²SCAN aged it by keeping whichever of 420 local disturbances lowered it without ordering the glass further, and relaxed its atoms and its period at a fixed area. It is one model of many possible local structures.", "method": "XPS binding energies by ΔSCF in VASP 6.6.1, with plane waves to 420 eV and PAW potentials, in the screened hybrid HSE06, the meta-GGA r²SCAN and the GGA PBEsol, each self-consistent. A binding energy is the total energy with one core electron taken from one atom, less the ground state's, with the atoms held. The valence electrons relax about the hole. The hole is spherical and has no spin, and the other core electrons are frozen, so there are no multiplets, spin–orbit splittings, satellites or widths. The structures were relaxed beforehand in our DFT code's HSE06. The runs have the one k-point (¼, ¼, ¼). The electron leaves the cell, and the hole's periodic images are removed by this study's own solution of Komsa and Pasquarello's model, with the layers' calculated optical permittivities. That leaves a lone hole at its nearest interface, with the thick layer on each side going on for ever, and with any layer of under 8.5 Å between them as it is. No layer has free carriers. The defect has the lowest form that a search found near its site, from starts that were built by rule or proposed by learned potentials. It's named as it was built, and its bonds show what it became. Only a few of the added and near atoms have a hole. Most near ones were picked for a bond to an added atom or for the largest change of their potential in our DFT code, so they aren't typical. Each charge has the spin that a search for lower electronic states found in our DFT code, and keeps it with the hole. Of the charges that stayed at the defect, those given are up to three that HSE06 has lowest as the Fermi level crosses the upper half of the gap of amorphous In₂O₃, with the one at its top, and the neutral one of a bare O vacancy. None under −4 was tried, and those over +4 only for some impurities and added protons. The defect's own images are removed by that model too, with static permittivities, and its cell is lined up with the clean stack at the far atoms. The PAW files are H, Hf_sv_GW, In_d and O. VASP's warning from BRMIX comes once, as a charged cell's run starts from neutral atoms' densities, and is harmless there. Where mixing didn't settle, a run went on by direct minimisation, and any error from FEXCP is that first try's.", "known_errors": "Against measurements, this study's HSE06 values (r²SCAN's at metals) were off on average by 0.32 eV (28.4%) in 55 shifts of atoms at interfaces or defects (with the right sign in 50 of the 51 of 0.3 eV or more), 0.33 eV (12.1%) in 16 shifts between layers (with the right sign in 16 of the 16 of 0.3 eV or more) and 0.42 eV (42% of a typical shift of 1 eV) in 38 lines counted from another element's or from a metal's Fermi level. Our marks are 25% with nine right signs in ten for each of the first two groups, and 0.5 eV for the third. By those, the first misses. Without GeO₂'s values, whose miss led us to change Ge's PAW file, the first group was 0.29 eV (26.6%) off, and the first misses. 49 more measured values have no calculated one. A measured peak's assignment to a bonding is itself often inferred, and some were measured on another shell, as Ga's and Ge's 3d. Of the shifts in the first two groups, O's 12 were 0.50 eV (32.1%) off; In's 2 were 0.20 eV (41%) off, too small. As a test of the frozen core, HSE06's shifts between gas molecules were set against all-electron ΔSCF in PySCF: O 1s was, on average over 15 shifts, 0.02 eV (1%) off; In 3d was, in one shift, within 0.01 eV (1%). In r²SCAN, a cell of twice the area moved six shifts in three clean stacks by up to 0.04 eV (4% of a shift of 1 eV), and a 4 × 4 mesh of k-points by up to 0.01. A shift between two layers includes this model's interface dipole. Its error can only be judged from the band offsets, which have the functional's own error too. Over this study's defects the size checks average 0.02, 0.03 and 0.07 eV at charges 0, ±1 and ±2 (about 9, 3 and 6% of the initial-state changes), though far-reaching forms have none. At ±3 and ±4, where few have one, the correction for the defect's images averages 0.4 eV (25%). No higher charge has one, so those are the least sure. ", "notes": ["With the defect in charge +4, the passivant has left the vacancy's neighbours, and bonds only to O220 and O85; 31 bonds beyond the defect's own atoms have formed or broken, so the changes include a rearrangement of the stack."], "conventions": "A shift is positive where the binding energy is higher, and counts from a layer's mean line in the clean stack: O 1s and In 3d from that of the amorphous In₂O₃. A mean line is that of the layer's regular inner atoms, with their mean initial state and the mean screening of up to three of them. A shift's initial-state part is that of the core's Kohn–Sham level in the ground state, and its final-state part is the rest, which comes from how the hole is screened. Each binding energy is calculated as a difference from the same line in a gas, and put on an absolute scale by the measured O 1s at 539.9 eV in H₂O (as given in Huang, J. Chem. Theory Comput., 20, 7990, 2024). A shift uses no measured value. The valence edge of amorphous In₂O₃ is its bulk's, at the layer's middle in the clean stack, in each functional's own bands, and a crystal's includes spin–orbit coupling. Its distance from this cell's last filled level is our DFT code's, with r²SCAN's for PBEsol. A measurement from the Fermi level is higher by that level's height over the edge. An IAO charge is an atom's charge in our DFT code's intrinsic atomic orbitals, in HSE06, without the hole. Atoms keep their numbers in the clean stack. A depth counts from the plane that divides two layers, which an interface's own atoms can lie on either side of. Interface 1 is amorphous In₂O₃ under amorphous HfO₂. Interface 2 is amorphous In₂O₃ over amorphous HfO₂. Added atoms follow the last. A change is an atom's binding energy with the defect, less its own in the clean stack. Places in Å count from the defect's centre, with z across the layers. In the model of the images the defect is three Gaussian charges of either sign, at that centre and 4 Å above and below it, which add up to its own and are fitted to the far atoms' levels.", "mean_lines_of_the_clean_stack": [{"line": "In 3d", "layer": "amorphous In₂O₃", "inner_atoms": 30, "of_which_a_hole_counts_in_the_mean": 3, "shift_eV": "the zero", "In 3d binding energy from the valence edge of amorphous In₂O₃, less that of gaseous InCl₃ from the vacuum, eV": {"HSE06": -11.24, "r²SCAN": -10.57, "PBEsol": -10.33}, "standard_deviation_of_their_initial_state_shifts_in_PBEsol_eV": 0.19, "slope_of_the_layer's_initial_state_shifts_along_z_in_PBEsol_eV_per_nm": -0.18, "part of the line that is screening by the other layers, in the continuum model, eV": 0.0}, {"line": "O 1s", "layer": "amorphous In₂O₃", "inner_atoms": 43, "of_which_a_hole_counts_in_the_mean": 3, "shift_eV": "the zero", "O 1s binding energy from the valence edge of amorphous In₂O₃, eV": {"HSE06": 527.44, "r²SCAN": 528.15, "PBEsol": 528.51}, "standard_deviation_of_their_initial_state_shifts_in_PBEsol_eV": 0.33, "slope_of_the_layer's_initial_state_shifts_along_z_in_PBEsol_eV_per_nm": -0.18, "part of the line that is screening by the other layers, in the continuum model, eV": 0.0}, {"line": "O 1s", "layer": "amorphous HfO₂", "inner_atoms": 40, "of_which_a_hole_counts_in_the_mean": 3, "shift_eV": {"HSE06": 0.18, "r²SCAN": 0.19, "PBEsol": 0.23}, "O 1s binding energy from the valence edge of amorphous In₂O₃, eV": {"HSE06": 527.63, "r²SCAN": 528.35, "PBEsol": 528.74}, "standard_deviation_of_their_initial_state_shifts_in_PBEsol_eV": 0.23, "slope_of_the_layer's_initial_state_shifts_along_z_in_PBEsol_eV_per_nm": 0.0, "part of the line that is screening by the other layers, in the continuum model, eV": 0.0}], "the_same_atoms_in_the_clean_stack": [{"atom": "O220", "place": "2.9 Å into the amorphous In₂O₃ from interface 1", "bonds_angstrom": {"In3": 2.048, "In21": 2.128, "In12": 2.181}, "bond_angles_degrees": [103, 118, 128], "iao_charge": -0.84, "O 1s shift, eV": {"HSE06": -0.75, "r²SCAN": -0.72, "PBEsol": -0.67}, "parts_of_PBEsol's_shift_eV": {"initial_state": -0.69, "final_state": 0.02}}, {"atom": "O85", "place": "5.7 Å into the amorphous In₂O₃ from interface 1", "bonds_angstrom": {"In4": 2.094, "In49": 2.135, "In34": 2.217, "In7": 2.218}, "iao_charge": -0.8, "O 1s shift, eV": {"HSE06": 0.18, "r²SCAN": 0.16, "PBEsol": 0.18}, "parts_of_PBEsol's_shift_eV": {"initial_state": 0.2, "final_state": -0.02}}, {"atom": "In30", "place": "4.5 Å into the amorphous In₂O₃ from interface 1", "bonds_angstrom": {"O217": 2.059, "O173": 2.117, "O128": 2.157, "O70": 2.164, "O86": 2.18}, "iao_charge": 1.22, "In 3d shift, eV": {"HSE06": -0.02, "r²SCAN": -0.03, "PBEsol": -0.01}, "parts_of_PBEsol's_shift_eV": {"initial_state": -0.04, "final_state": 0.03}}], "with_the_defect": [{"charge": "+4", "net_spin_moment_mu_B": 0, "Fermi levels at which our DFT code's HSE06 has it lowest of the charges that stayed at the defect, in eV over the valence edge of amorphous In₂O₃ where that layer comes nearest, in a gap of 2.04 eV": [0.0, 2.04], "place": "5.2 Å into the amorphous In₂O₃ from interface 1", "new_bonds_angstrom": {"In4–O122": 2.18, "In11–O83": 2.16, "In13–O174": 2.38, "In16–O184": 2.29, "In23–O78": 2.25, "In28–O92": 2.28, "In28–O100": 2.46, "In28–O248": 2.18, "In33–O242": 2.46, "In34–O64": 2.24, "In38–O126": 2.21, "In46–O220": 2.26, "In49–O127": 2.36, "In51–O226": 2.2, "O85–H252": 0.97, "Hf139–O250": 2.54, "O220–H251": 1.02}, "broken_bonds_angstrom": {"In4–O70": 3.11, "In7–O85": 3.02, "In11–O128": 2.65, "In12–O220": 3.38, "In15–O111": 3.97, "In19–O125": 2.57, "In20–O117": 3.26, "In23–O96": 2.97, "In23–O111": 3.35, "In24–O61": 3.01, "In28–O67": 4.08, "In28–O122": 4.12, "In32–O83": 2.98, "In37–O83": 2.85, "In46–O226": 3.82, "In49–O85": 3.1, "In51–O121": 4.19, "O113–Hf142": 3.18, "Hf169–O183": 2.89}, "atoms_with_a_hole": [{"atom": "O220", "which": "bonded to the added H", "place": "3.4 Å into the amorphous In₂O₃ from interface 1", "bonds_angstrom": {"H251": 1.019, "In3": 2.165, "In21": 2.236, "In46": 2.258}, "iao_charge": -0.75, "O 1s shift, eV": {"HSE06": 1.65, "r²SCAN": 1.64, "PBEsol": 1.49}, "parts_of_PBEsol's_shift_eV": {"initial_state": 0.93, "final_state": 0.56}, "change_eV": {"HSE06": 2.4, "r²SCAN": 2.36, "PBEsol": 2.16}, "parts_of_PBEsol's_change_eV": {"initial_state": 1.62, "final_state": 0.54}}, {"atom": "O85", "which": "bonded to the added H", "place": "5.8 Å into the amorphous In₂O₃ from interface 1", "bonds_angstrom": {"H252": 0.966, "In4": 2.105, "In34": 2.218}, "bond_angles_degrees": [99, 110, 148], "iao_charge": -0.75, "O 1s shift, eV": {"HSE06": 2.2, "r²SCAN": 2.17, "PBEsol": 1.93}, "parts_of_PBEsol's_shift_eV": {"initial_state": 1.17, "final_state": 0.76}, "change_eV": {"HSE06": 2.02, "r²SCAN": 2.01, "PBEsol": 1.75}, "parts_of_PBEsol's_change_eV": {"initial_state": 0.98, "final_state": 0.77}}, {"atom": "In30", "which": "2.1 Å from the defect's centre", "place": "3.7 Å into the amorphous In₂O₃ from interface 1", "bonds_angstrom": {"O173": 2.015, "O217": 2.019, "O128": 2.079, "O70": 2.079}, "iao_charge": 1.21, "In 3d shift, eV": {"HSE06": 0.61, "r²SCAN": 0.57, "PBEsol": 0.56}, "parts_of_PBEsol's_shift_eV": {"initial_state": 0.56, "final_state": 0.0}, "change_eV": {"HSE06": 0.63, "r²SCAN": 0.6, "PBEsol": 0.58}, "parts_of_PBEsol's_change_eV": {"initial_state": 0.59, "final_state": -0.01}}], "near_atoms_angstrom": {"O217": [-0.54, -0.28, 1.56], "In34": [-1.5, -1.04, -0.3], "O226": [0.32, -1.36, -1.22], "In30": [0.55, 1.42, 1.46], "O85": [-1.86, 1.13, -0.6], "H252": [-1.57, 1.62, 0.19], "In51": [2.33, -0.51, -0.94], "O128": [2.24, 1.26, 0.26], "O70": [-0.42, 3.1, 0.71], "H251": [1.61, -2.59, 1.15], "O111": [2.85, -2.0, 0.35], "In3": [-0.09, -1.57, 3.13], "O220": [0.9, -2.95, 1.79], "In4": [-2.01, 2.75, -1.94], "In52": [1.49, 2.15, -2.94], "O66": [-0.06, 3.41, -2.35], "In46": [-0.89, -4.14, 1.11], "In12": [4.01, -1.64, 1.95], "O115": [-3.63, 2.87, 1.74], "In21": [1.73, -4.64, 3.0], "O130": [3.63, -3.78, 2.53]}, "PBEsol's initial-state changes of the near atoms' lines, with no hole, eV": {"O217 1s": 0.85, "In34 3d": 0.71, "O226 1s": 1.12, "In30 3d": 0.59, "O85 1s": 0.98, "In51 3d": 0.13, "O128 1s": 0.22, "O70 1s": 0.38, "O111 1s": 0.24, "In3 3d": 0.83, "O220 1s": 1.62, "In4 3d": 0.45, "In52 3d": 0.68, "O66 1s": 0.93, "In46 3d": 0.56, "In12 3d": 0.57, "O115 1s": 0.6, "In21 3d": 0.38, "O130 1s": 0.71}}], "agreement_of_the_functionals_on_the_changes": {"margin": 0.1, "all methods": {"on_each_atom's_sign": {"agree": 3, "disagree": 0}, "on_each_pair's_order": {"agree": 3, "disagree": 0}}, "r²SCAN against HSE06": {"on_each_atom's_sign": {"agree": 3, "disagree": 0}, "on_each_pair's_order": {"agree": 3, "disagree": 0}, "mean_difference": -0.0267, "mean_absolute_difference_as_percent_of_the_mean_size": 1.6, "mean_absolute_difference_in_changes_between_atoms_as_percent_of_their_mean_size": 1.7}, "PBEsol against HSE06": {"on_each_atom's_sign": {"agree": 3, "disagree": 0}, "on_each_pair's_order": {"agree": 3, "disagree": 0}, "mean_difference": -0.187, "mean_absolute_difference_as_percent_of_the_mean_size": 11.1, "mean_absolute_difference_in_changes_between_atoms_as_percent_of_their_mean_size": 12.4}}, "median minutes for one hole on 32 CPUs, with each functional starting from the last one's orbitals": {"PBEsol": 7.0, "r²SCAN": 6.5, "HSE06": 52.1}, "run_times": ["single points of the ground state in VASP, in PBEsol, then r²SCAN, then HSE06, 2 runs (250 to 251 atoms): 4,957 to 5,329 s each on 32 vCPUs (AMD EPYC, Intel Xeon).", "single points with a core hole in VASP, in PBEsol, then r²SCAN, then HSE06, 15 runs (250 to 251 atoms): 3,056 to 7,631 s each on 32 vCPUs (AMD EPYC, Intel Xeon)."]}